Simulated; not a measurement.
{"formula": "ZrRhAs", "space_group": "F-43m", "property": "effective masses", "method": {"name": "r²SCAN without spin–orbit coupling or phonons, as the bare bands' conductivity masses, averaged over each edge's carriers at 300 K", "program": "The DFT code and BoltzTraP2 26.3.1", "known_error": "We have no test on the edges of a gap that may lie between d levels, whose masses depend strongly on the functional."}, "notes": ["The distance to the next band is the least at one k-point, among the states within 0.1 eV of the edge.", "Spin–orbit coupling splits a degenerate valence top, and in our tests on nine cubic crystals made the holes' density-of-states mass 1.8 times lighter.", "Coordinates of k are in the reciprocal axes of the conventional cell.", "The remaining notes are on the crystal's structure and ground state.", "The gap in r²SCAN is typically 20 to 30% too narrow, by our tests."], "caution": "The crystal's structure or ground state is in some doubt; see the notes after the results.", "values": {"electron_mass_mₑ": 0.65, "electron_density_of_states_mass_mₑ": 3.4, "effective_density_of_conduction_states_at_300_K_per_cm3": 1.6e+20, "conduction_bottom_at": "near k = (0.5, 0, 0)", "distance_to_the_next_conduction_band_eV": 0.15, "hole_mass_mₑ": 0.49, "hole_density_of_states_mass_mₑ": 1.6, "effective_density_of_valence_states_at_300_K_per_cm3": 4.9e+19, "valence_top_at": "Γ", "distance_to_the_next_valence_band_eV": 0.0}, "structure": {"cell": {"a": 6.072}, "sites": [["Zr", "4a", 0, 0, 0], ["Rh", "4c", 0.25, 0.25, 0.25], ["As", "4b", 0.5, 0.5, 0.5]], "relaxed_in": "r²SCAN", "starting_structure": "a calculated one, made by putting other elements into a structure from the Materials Project or the Crystallography Open Database and relaxing it with the learned potential PET-OMat"}, "ground_state": {"method": "r²SCAN", "program": "dft", "energy_above_hull_meV_per_atom": 9, "magnetic_order": "none"}, "notes_on_the_results": {"notes": ["Three bands meet at the valence top.", "The remaining notes are on the crystal's structure and ground state.", "The crystal lies 9 meV per atom above another structure of this formula, one built by analogy with a form of ZrRhP, in space group Pnma."]}, "run_times": {"this_property": ["r²SCAN single point with band energies, 7 runs (3 atoms, 6×6×6 k-mesh): from 4 s (bands at 45 k-points) to 11 s (bands at 320 k-points) on 4 vCPUs (AMD EPYC), summing to 54 s.", "BoltzTraP2, band interpolation and Boltzmann transport (3 atoms, 5 bands, 674 irreducible k-points): 66 s on 4 vCPUs (AMD EPYC).", "Together these used 8.0 vCPU-minutes."]}}